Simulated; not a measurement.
{"formula": "Np(PO4)F", "space_group": "P2_1/c", "property": "electronic permittivity and Born charges", "method": {"name": "HSE06 perturbation theory, with the ions held, on the structure from r²SCAN, in its magnetic order", "program": "dft", "known_error": "In our tests of HSE06 on 15 magnetic insulators, beside four in which it gave no value or didn't finish, the electronic permittivity was typically 6% from the measured one, and no crystal's mean error was much over 10%, except in two compounds of Eu, whose values were 20 and 51% too high."}, "notes": ["The indices and the reflectance, at normal incidence, hold well below the gap and above the vibrations, and the polarisability is by Clausius and Mossotti's relation. A single permittivity is a mean over directions, and the single index and the reflectance follow from the mean electronic permittivity. The principal indices are listed lowest first, and the birefringence is their spread.", "Tensors have x along a and y in the plane of a and b, and a Born tensor is that of the atom at its site's listed position, with a row for each direction of the field. An element's sites are numbered in the structure's order.", "The structure's stability wasn't tested in HSE06.", "The values leave out spin–orbit coupling.", "The remaining notes are on the crystal's structure and ground state.", "A partly filled 5f shell has several states in r²SCAN, and a calculation can end in one that is up to 0.1 eV per atom above the lowest, with another gap and another ranking of the magnetic orders. An order of the 5f electrons can distort a crystal far more here than it really does: in our tests it strained a cubic one by 3.5%.", "The ground state's moments on neptunium are the spins alone, without the orbital moments that spin–orbit coupling brings. The real moments on neptunium, and their order, may be quite different, or they may vanish.", "r²SCAN puts the filled 5f levels of neptunium too high and the empty ones too low, so the real gap may be much wider than r²SCAN's, as it was by 1.5 to 2 eV in our tests of three dioxides.", "r²SCAN can choose the wrong magnetic order, or give one to a crystal that really has none."], "caution": "Some of these results are doubtful; see the notes after them.", "structure": {"cell": {"a": 6.959, "b": 6.319, "c": 8.659, "beta": 91.7}, "sites": [["Np", "4e", 0.2477, 0.1515, 0.4464], ["P", "4e", 0.2556, 0.6834, 0.6047], ["O", "4e", 0.0794, 0.6745, 0.0628], ["O", "4e", 0.2555, 0.6152, 0.7721], ["O", "4e", 0.2627, 0.0058, 0.9957], ["O", "4e", 0.4256, 0.6638, 0.0741], ["F", "4e", 0.2273, 0.1917, 0.7138]], "relaxed_in": "r²SCAN", "starting_structure": "a calculated one from the Materials Project"}, "values": {"electronic_permittivity": 3.22, "refractive_index": 1.8, "principal_refractive_indices": [1.76, 1.782, 1.843], "birefringence": 0.083, "reflectance_below_the_gap": 0.081, "electronic_polarisability_Å3_per_formula_unit": 9.67, "electronic_permittivity_tensor": [[3.16, 0, -0.03], [0, 3.4, 0], [-0.03, 0, 3.11]], "born_charges_e": [{"site": "Np", "mean": 5.68, "tensor": [[5.52, -0.12, -0.21], [-0.06, 5.88, 0.23], [-0.09, 0.7, 5.62]]}, {"site": "P", "mean": 4.37, "tensor": [[3.92, 0.03, 0.02], [-0.08, 4.91, -0.27], [-0.09, -0.29, 4.29]]}, {"site": "O1", "mean": -2.23, "tensor": [[-3.42, -0.49, -0.19], [-0.57, -2.08, -0.48], [-0.11, -0.42, -1.19]]}, {"site": "O2", "mean": -2.05, "tensor": [[-1.02, -0.06, 0.09], [-0.04, -2.03, 1.14], [0.09, 1.26, -3.11]]}, {"site": "O3", "mean": -2.07, "tensor": [[-1.0, 0, 0.02], [0.01, -3.62, 1.04], [0.03, 1.05, -1.59]]}, {"site": "O4", "mean": -2.23, "tensor": [[-3.37, 0.5, 0.19], [0.51, -2.12, -0.49], [0.11, -0.42, -1.2]]}, {"site": "F", "mean": -1.46, "tensor": [[-0.62, 0.01, 0.07], [0.02, -0.94, -0.61], [0.06, -0.65, -2.82]]}]}, "ground_state": {"method": "r²SCAN", "program": "dft", "energy_above_hull_meV_per_atom": 0, "magnetic_order": "antiferromagnetic"}, "notes_on_the_results": {"notes": ["Where the gap without exact exchange is narrow or closed, as it is here, HSE06's electronic permittivity can be far off.", "The remaining notes are on the crystal's structure and ground state.", "The crystal's relaxation began in space group Pnma with 28 atoms in the primitive cell, and didn't keep that symmetry."]}, "run_times": {"this_property": ["HSE06 single point (28 atoms, 18 k-points, spin-polarised): 18 min on 16 vCPUs (AMD EPYC).", "HSE06 DFPT permittivity and Born charges with their ground state (28 atoms, 18 k-points, spin-polarised): 69 min on 32 vCPUs (Intel Xeon).", "Together these used 42 vCPU-hours."]}}